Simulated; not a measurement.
{"reaction": "[AlMe2(OEt)]2 → 2 AlMe2(OEt)", "what": "Splitting the dimer of ethoxodimethylaluminium, in the gas", "ligands": {"Me": "methyl", "OEt": "ethoxo"}, "about": "Each species is calculated as one uncharged molecule in vacuum, in its lowest form found, whatever its form in a real solid, liquid or vapour. Molecules are chosen to fill series, and some have never been made.", "series": ["Splitting the dimer of MMe2(OEt), in the gas", "Splitting the dimer of Al(OEt)Z2, in the gas", "Splitting the dimer of AlMe2Z, in the gas"], "method": {"program": "The DFT code, in Gaussian basis sets, with all electrons and scalar relativity (X2C).", "structures": "Shapes, conformers and spins were searched with the learned potential OrbMol-v2. The lowest few of each spin were then relaxed in PBE0-D3(BJ), which also gave the harmonic vibrations. That used x2c-TZVPPall on C and H, and the energies' basis on other atoms.", "energies": "Single points on those structures, each with a search for lower electronic states, in x2c-TZVPPall (quadruple zeta from K on) with added diffuse functions, and with no counterpoise correction. Open shells are unrestricted, and so is a singlet where that lowers it. Each species has the spin that is lowest in ωB97M-V, which is the main method. ωB97M(2) is a double hybrid.", "CCSD(T)": "On restricted Hartree–Fock orbitals, in x2c-TZVPPall, plus MP2's change on going to x2c-QZVPPall with added diffuse functions. Hf to Hg instead have cc-pwCVTZ-PP and cc-pwCVQZ-PP, with core potentials. The valence is correlated, with any shells just under it, and the rest is frozen. It isn't extrapolated to a complete basis.", "thermal_terms": "An ideal gas at 1 bar, of rigid rotors with PBE0-D3(BJ)'s unscaled harmonic vibrations. The entropy of modes under about 100 cm⁻¹ is damped by Grimme's formula. Only one conformer counts, so entropies and free energies of floppy molecules are rough. All the methods share these terms, and the spin–orbit shift.", "charges_and_bond_orders": "Intrinsic charges and spin populations come from the DFT code's own form of intrinsic atomic orbitals, and bond orders are Wiberg–Mayer indices in similar orbitals.", "spin_orbit_coupling": "Only degenerate radicals' first-order lowering is counted, from their PBE0 orbitals, or for a free atom from the DFT code's built-in PBE atom."}, "check_against_measurements": "This reaction counts as unchecked, as the check had too few cases like it. On 20 measured enthalpies of splitting dimers (halides of Li, Na, K, Al, Ga, In, Sn and Fe, and Al2Me6), ωB97M-V is off by a mean of 5 kJ/mol (3.1%), and passes the marks that were set beforehand.", "check_of_the_search": "Of 139 random reactions that were searched again, with 2.5 times the effort and other random starts, 0 of 263 species and 2 of 32 saddles came out over 4 kJ/mol lower. The largest fall in a barrier was 41 kJ/mol (13%). The reaction enthalpies moved by a mean of 0.1 kJ/mol (0.04%). That leaves out 1 whose repeat hadn't ended.", "products_less_reactants": {"enthalpy_at_298_K_kJ_per_mol": {"ωB97M-V": 249.3, "PBE0-D3(BJ)": 247.9, "r²SCAN-D4": 251.2, "ωB97M(2)": 246.0, "CCSD(T)": 252.8}, "agreement": "The 5 values agree on its sign. They span 7 kJ/mol, or 3% of ωB97M-V's.", "its_parts_kJ_per_mol": {"ωB97M-V electronic energy": 256.2, "spin–orbit shift": 0.0, "PBE0-D3(BJ) zero-point energy": -9.0, "heating to 298 K": 2.1}, "PBE0-D3(BJ)_entropy_at_298_K_J_per_mol_K": 231, "ωB97M-V_Gibbs_energy_at_1_bar_kJ_per_mol": {"298 K": 181, "500 K": 134, "700 K": 90}, "D3(BJ)_dispersion's_part_of_PBE0's_value_kJ_per_mol": 29.0}, "ceilings_on_the_rate": {"method": "A rough ceiling, as no path was searched: the equilibrium constant, times the rate at which the two products would rejoin if every collision of hard spheres 5 Å across did so, and at most kT/h. A barrier to rejoining, a change of spin or the need to line up makes the real rate lower, perhaps by powers of ten. It's the forward rate alone, in the high-pressure limit, so a small molecule at a reactor's pressure can be far slower, and a surface far faster. The rates aren't checked against measurements, and an error of 10 kJ/mol changes one 8-fold at 300 °C. The methods share their entropies, whose error can be tenfold too, and isn't in the spread.", "200 °C": {"log10_of_the_rate_per_s": {"ωB97M-V": -6.1, "PBE0-D3(BJ)": -5.9, "r²SCAN-D4": -6.3, "ωB97M(2)": -5.7, "CCSD(T)": -6.5}, "spread_across_methods_in_powers_of_ten": 0.8, "in_ωB97M-V": {"set_by": "the products' parting", "ΔH_kJ_per_mol": 247, "log10_of_the_prefactor_of_exp(−ΔH/RT)_per_s": 21.2}}, "300 °C": {"log10_of_the_rate_per_s": {"ωB97M-V": -1.4, "PBE0-D3(BJ)": -1.2, "r²SCAN-D4": -1.5, "ωB97M(2)": -1.1, "CCSD(T)": -1.7}, "spread_across_methods_in_powers_of_ten": 0.6, "in_ωB97M-V": {"set_by": "the products' parting", "ΔH_kJ_per_mol": 245, "log10_of_the_prefactor_of_exp(−ΔH/RT)_per_s": 21.0}}, "400 °C": {"log10_of_the_rate_per_s": {"ωB97M-V": 1.9, "PBE0-D3(BJ)": 2.0, "r²SCAN-D4": 1.8, "ωB97M(2)": 2.2, "CCSD(T)": 1.7}, "spread_across_methods_in_powers_of_ten": 0.5, "in_ωB97M-V": {"set_by": "the products' parting", "ΔH_kJ_per_mol": 244, "log10_of_the_prefactor_of_exp(−ΔH/RT)_per_s": 20.9}}}, "species": [{"species": "[AlMe2(OEt)]2", "name": "ethoxodimethylaluminium dimer", "formula": "C8H22Al2O2", "spin": "singlet", "starts_relaxed": {"by the learned potential": 64, "by DFT, until clearly higher": 3}, "in_PBE0-D3(BJ)": {"bonds_to_the_centre": [{"ligand": "Me", "count": 4, "distances_Å": {"Al–C": 1.957}, "bond_order": 0.79, "relaxed_force_constant_N_per_m": 227, "ligand's_intrinsic_charge_e": -0.41}, {"ligand": "OEt", "count": 2, "binds": "bridging", "distances_Å": {"Al–O": [1.853, 1.855]}, "sum_of_those_bonds'_orders": 0.92, "ligand's_intrinsic_charge_e": -0.39}], "angles_degrees": {"C–Al–C": [122], "C–Al–O": [110, 113], "O–Al–O": [82]}, "distance_between_the_centres_Å": 2.809, "bond_order_between_the_centres": 0.04, "centre's_charge_e": {"intrinsic": 1.23, "Bader": 2.41}, "dipole_moment_D": 0.2, "highest_filled_level_eV": -6.97, "orbital_gap_eV": 6.63, "zero_point_energy_kJ_per_mol": 751.3, "entropy_at_298_K_J_per_mol_K": 611, "strongest_harmonic_infrared_bands_[cm⁻¹,km/mol]": [[650, 147], [717, 806], [1109, 259], [1133, 201], [1221, 182]], "atoms_Å": "Al 0.000 0.000 0.000; C -1.649 -0.007 1.054; H -2.114 -0.998 1.074; H -1.476 0.289 2.092; H -2.399 0.676 0.641; C 0.012 -0.499 -1.892; H -0.345 -1.522 -2.048; H 1.013 -0.434 -2.329; H -0.642 0.147 -2.486; C 1.521 3.880 0.254; C 0.469 2.843 0.561; O 0.977 1.533 0.359; H 1.115 4.884 0.396; H 2.381 3.771 0.918; H 1.868 3.787 -0.776; H 0.122 2.939 1.594; H -0.399 2.978 -0.090; Al 2.407 0.747 1.240; C 4.063 0.743 0.197; H 4.532 1.732 0.185; H 3.893 0.458 -0.846; H 4.810 0.053 0.603; C 2.383 1.257 3.130; H 2.727 2.285 3.288; H 1.382 1.181 3.564; H 3.041 0.618 3.727; C 2.670 -2.582 1.901; C 1.943 -2.094 0.672; O 1.430 -0.786 0.875; H 3.046 -3.594 1.740; H 2.006 -2.591 2.766; H 3.525 -1.942 2.129; H 1.108 -2.758 0.436; H 2.612 -2.087 -0.194"}}, {"species": "AlMe2(OEt)", "name": "ethoxodimethylaluminium", "formula": "C4H11AlO", "spin": "singlet", "starts_relaxed": {"by the learned potential": 32, "by DFT, until clearly higher": 3}, "in_PBE0-D3(BJ)": {"bonds_to_the_centre": [{"ligand": "Me", "count": 2, "distances_Å": {"Al–C": 1.944}, "bond_order": 0.83, "relaxed_force_constant_N_per_m": 237, "ligand's_intrinsic_charge_e": -0.38}, {"ligand": "OEt", "count": 1, "distances_Å": {"Al–O": 1.698}, "bond_order": 0.81, "relaxed_force_constant_N_per_m": 384, "ligand's_intrinsic_charge_e": -0.48}], "angles_degrees": {"C–Al–C": [125], "C–Al–O": [116, 119]}, "centre's_charge_e": {"intrinsic": 1.26, "Bader": 2.36}, "dipole_moment_D": 0.89, "highest_filled_level_eV": -7.48, "orbital_gap_eV": 7.05, "zero_point_energy_kJ_per_mol": 371.1, "entropy_at_298_K_J_per_mol_K": 421, "strongest_harmonic_infrared_bands_[cm⁻¹,km/mol]": [[722, 126], [775, 149], [1172, 72], [1203, 186], [1220, 109]], "atoms_Å": "Al 0.000 0.000 0.000; C -1.718 0.648 -0.639; H -2.530 -0.038 -0.391; H -1.709 0.762 -1.728; H -1.959 1.631 -0.226; C 1.596 1.105 0.202; H 2.518 0.519 0.186; H 1.574 1.639 1.158; H 1.667 1.868 -0.579; C 1.180 -2.446 2.394; C 1.116 -2.455 0.882; O 0.078 -1.648 0.402; H 0.225 -2.762 2.817; H 1.959 -3.121 2.754; H 1.403 -1.442 2.765; H 0.947 -3.478 0.526; H 2.085 -2.136 0.473"}}], "notes_on_the_results": {"remarks": ["The dimer is bridged by 2 OEt."]}, "run_times": ["search over shapes, conformers and spins, with the learned potential OrbMol-v2, 2 runs (17 to 34 atoms): 94 to 628 s each on 4 vCPUs (AMD EPYC).", "PBE0-D3(BJ) relaxations and vibrations, in the DFT code (34 atoms): 632 s on 16 vCPUs (AMD EPYC).", "single points in four functionals, with PBE0's charges and bond orders, in the DFT code (34 atoms): 140 s on 16 vCPUs (AMD EPYC).", "PBE0-D3(BJ) relaxations and vibrations, in the DFT code (17 atoms): 132 s on 8 vCPUs (AMD EPYC).", "single points in four functionals, with PBE0's charges and bond orders, in the DFT code (17 atoms): 68 s on 8 vCPUs (AMD EPYC).", "CCSD(T) in a triple-zeta basis, and MP2 in a quadruple-zeta one, in the DFT code (34 atoms): 48 s on one H100.", "CCSD(T) in a triple-zeta basis, and MP2 in a quadruple-zeta one, in the DFT code (17 atoms): 96 s on 16 vCPUs (AMD EPYC)."]}